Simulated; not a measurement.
{"formula": "Rb6Cl5", "space_group": "C2/m", "property": "refractive index and optical absorption", "method": {"name": "r²SCAN+rVV10 by independent particles, moved to HSE06's gap, without excitons, local fields, phonons or spin–orbit coupling", "program": "dft", "known_error": "We have no test on magnets, and in our tests on 54 other crystals with direct gaps over 1.2 eV, it missed the refractive index measured below the gap by 3% on average."}, "notes": ["In a magnet one shift for all transitions is crude, and those within an ion's own shell, which colour many such crystals, are missing.", "The onsets share the error of HSE06's gap. We have no test on such magnets, and in our tests on 44 magnetic insulators of 3d metals HSE06 missed the measured gap by 0.7 eV on average.", "The remaining notes are on the crystal's structure and ground state.", "r²SCAN+rVV10 can choose the wrong magnetic order, or give one to a crystal that really has none."], "values": {"refractive_index_at_long_wavelengths": 1.85, "electronic_permittivity": 3.41, "refractive_index_at_589_nm": 1.38, "refractive_index_at_589_nm_by_polarisation": {"along a": 1.15, "perpendicular to the ab plane": 1.43, "along b": 1.56}, "birefringence_at_long_wavelengths": 0.05, "birefringence_at_589_nm": 0.404, "abbe_number": null, "onset_of_direct_absorption_at_1_per_μm_eV": 0.95, "onset_above_band_gap_eV": 0.23, "onset_of_direct_absorption_at_10_per_μm_eV": 1.03, "direct_absorption_at_589_nm_per_μm": 19, "efficiency_of_an_ideal_solar_cell_0.5_μm_thick_by_direct_absorption_percent": 13.0}, "structure": {"cell": {"a": 8.063, "b": 13.963, "c": 8.063, "beta": 109.5}, "sites": [["Rb", "4i", 0.2481, 0, 0.7521], ["Rb", "8j", 0.2486, 0.1678, 0.2492], ["Cl", "2a", 0, 0, 0], ["Cl", "4g", 0, 0.3329, 0], ["Cl", "4h", 0, 0.1665, 0.5]], "relaxed_in": "r²SCAN+rVV10", "starting_structure": "a calculated one from the Alexandria database"}, "ground_state": {"method": "r²SCAN+rVV10", "program": "dft", "energy_above_hull_meV_per_atom": 35, "magnetic_order": "antiferromagnetic"}, "notes_on_the_results": {"notes": ["Every transition is moved up by 0.06 eV, which makes the least direct gap 0.95 eV, as in HSE06. The band gap in HSE06 is 0.72 eV, and without phonons nothing is absorbed between the two.", "The transition across r²SCAN+rVV10's least direct gap is weak: its Kane energy 2|p|²/m is 0.48 eV, as a mean over polarisations. No transition at that point up to 3.0 eV higher has a mean Kane energy of 1 eV.", "The polarisations' onsets lie close together: their spread, from where one reaches 1 per μm to where all do, is 0.07 eV.", "Up to 8 eV, the mean ε₂, smoothed by 0.1 eV, has peaks of 3.0 at 1.1 eV, 3.3 at 2.0 eV and 0.54 at 5.7 eV.", "Light of 589 nm lies above the direct gap, so the index there is the real part of a complex one, which we haven't tested and which can change fast with the wavelength. The mean index doesn't rise from 656 nm to 486, where it is 2.37 and 1.14, so it has no Abbe number.", "The mean indices, the absorption, its onsets and the efficiency are from n and k averaged over the three principal polarisations, whose permittivities are the eigenvalues of the complex tensor. The electronic permittivity is the mean of those eigenvalues in the static limit, and so needn't be the mean index squared. At 589 nm the three polarisations have indices of 1.16, 1.43 and 1.56, and coefficients 4πk/λ of 19, 18 and 20 per μm. Where the polarisations differ much, a real film or powder can be far from their mean, depending on its grains' size and orientation.", "Sunlight (AM1.5G) offers 59.7 mA/cm² above the band gap of 0.72 eV, of which a film 500 nm thick on a mirror, with no reflection at its front, absorbs 33.2 by direct transitions. With only the radiative loss of a perfect absorber with that gap, a film's efficiency would be 13.0%.", "The remaining notes are on the crystal's structure and ground state.", "Each spin is spread over several atoms or lies between them. The spin density's absolute value adds up to 0.93 μB per formula unit, and the moments within atomic spheres, without their signs, to 0.10. The state that counts as parallel spins has a net moment of 1.00 μB per formula unit."]}, "run_times": {"this_property": ["HSE06 single point with band energies (22 atoms, 8 k-points, bands at 2 k-points, spin-polarised): 70 s on 32 vCPUs (Intel Xeon).", "r²SCAN+rVV10 single point with independent-particle optics (22 atoms, 48 k-points, 143 empty bands, k·p interpolation between the k-points, spin-polarised): 90 min on 16 vCPUs (Intel Xeon).", "r²SCAN+rVV10 single point with independent-particle optics (22 atoms, 48 k-points, 1 k-point for the optics, 39 empty bands, spin-polarised): 4.6 min on 4 vCPUs (Intel Xeon).", "Together these used 25 vCPU-hours."]}}